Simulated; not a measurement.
{"formula": "PaPt3", "space_group": "P6_3/mmc", "property": "electron–phonon coupling and superconductivity", "method": {"name": "Harmonic phonons and their coupling to the electrons by linear response in r²SCAN, without spin–orbit coupling, and then the isotropic Eliashberg equations, with an assumed μ* of 0.13, the conventional value (arXiv:cond-mat/9604124), which we take at the phonons' root mean square energy", "program": "dft", "known_error": "In our tests on 39 superconductors it gave 0.3 to 5.5 times the measured transition temperature, and typically 1.3 times, on 20 its λ was typically 1.5 times the value inferred from experiment, and a few metals that hardly superconduct, or don't, got transitions of up to 12 K, but no crystal in those tests has f electrons among its bands."}, "notes": ["The mesh of phonons stands for a supercell 11 Å wide. The electrons' smearing of 0.4 eV, with which the phonons were calculated, can hide a weak charge-density wave. For the sums over the Fermi surface, the phonons and their coupling were interpolated onto a much denser mesh.", "With an eighth of the points on the mesh for the Fermi surface, λ comes out within 1%. The full mesh's density of states is within 3% of the converged one. The phonons' own mesh wasn't refined. At q = (0, 0, 0.5) and q = (0.5, 0, 0.5) in the reciprocal axes of the cell that is given, where a distortion would double the primitive cell, the phonons are merely interpolated, so an instability there could be missed.", "A transition temperature of zero means that none was found down to 0.1 K.", "The remaining notes are on the crystal's structure and ground state.", "Few compounds of Pa have been made, so a missing competing phase is likelier than usual.", "DFT can miss strong correlation in the 5f bands of protactinium, so the real states at the Fermi level may be quite different."], "caution": "The crystal's structure or ground state is in some doubt; see the notes after the results.", "structure": {"cell": {"a": 5.716, "c": 5.084}, "sites": [["Pa", "2c", "1/3", "2/3", 0.25], ["Pt", "6h", 0.8347, 0.6694, 0.25]], "relaxed_in": "r²SCAN", "starting_structure": "a calculated one from the Materials Project"}, "values": {"electron_phonon_coupling_lambda": 0.29, "lambda_by_the_element_that_moves": {"Pa": 0.06, "Pt": 0.22}, "three_lowest_branches_share_of_lambda_percent": 24, "most_strongly_coupled_share_of_the_zone_that_gives_half_of_lambda_percent": 40, "superconducting_temperature_K": 0.0, "superconducting_temperature_at_other_mu_star_K": {"0.10": 0, "0.16": 0}, "superconducting_temperature_anisotropic_K": 0.0, "sommerfeld_coefficient_with_phonon_enhancement_mJ_per_K2_per_mol_of_formula_units": 5.4, "states_of_both_spins_at_fermi_level_per_eV_per_atom": 0.45, "plasma_energy_eV": 3.4, "root_mean_square_fermi_speed_1e6_m_per_s": 0.42, "coupling_weighted_logarithmic_mean_phonon_energy_meV": 9.8, "coupling_weighted_root_mean_square_phonon_energy_meV": 11, "lambda_times_mean_square_phonon_energy_meV2": 35, "phonon_energy_below_which_half_of_lambda_lies_meV": 9.5, "highest_phonon_energy_meV": 19}, "ground_state": {"method": "r²SCAN", "program": "dft", "energy_above_hull_meV_per_atom": 0, "magnetic_order": "none"}, "notes_on_the_results": {"notes": ["r²SCAN treats the f electrons of Pa as ordinary band electrons, which is wrong where they are nearly localised. Their repulsion, which is left out, makes them heavier, and can break pairs or bind them without phonons, so the real heat capacity and transition may be quite different. Spin–orbit coupling is left out, which may matter with Pa and Pt.", "The remaining notes are on the crystal's structure and ground state.", "Only estimates put some other structures of this formula higher, so one may still be lower. They rest on stored DFT results in the DFT code's r²SCAN."]}, "run_times": {"this_property": ["r²SCAN single point, 2 runs (8 atoms): 4 s (80 k-points) and 8 s (810 k-points) on 4 vCPUs.", "r²SCAN relaxation (8 atoms, 392 k-points, 2 steps): 16 s on 4 vCPUs (Intel Xeon Platinum 8488C).", "r²SCAN DFPT electron–phonon coupling with its ground state, Boltzmann resistivity and Eliashberg equations (8 atoms, 324 k-points, 12-point q-mesh, 6,144-point fine k- and q-mesh): 12 min on 60 vCPUs (Intel Xeon).", "Together these used 12 vCPU-hours."]}}